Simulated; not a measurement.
{"material": "amorphous Ge₃₈Sb₂₅Se₃₇", "nominal_atomic_percent": {"Ge": 38.0, "Sb": 25.0, "Se": 37.0}, "how_its_cells_were_made": "A learned potential (a NEP) cooled 6 melts of about 100 atoms (starting temperature 1200 K) at 0.7 K/ps, under 0.3 GPa, and another, PET-MAD, annealed them. VASP, in r²SCAN+rVV10 without spin, then relaxed each glass's atoms and volume at 0 K. The melts were cooled under a load, which was chosen to bring six trial glasses near their measured densities. So fast a quench leaves more disorder than a real glass has, and the composition may really crystallise or unmix.", "cell": "Number 4 of 6. One cell's values scatter about the glass's.", "atoms_in_the_cell": {"Ge": 39, "Sb": 26, "Se": 38}, "structure": {"method": "A learned potential's quench, last relaxed in r²SCAN+rVV10 by our DFT code.", "cubic_cell_side_angstrom": 14.152, "positions_angstrom": {"Ge": [[1.38, 0.64, 8.74], [6.87, 13.98, 10.55], [4.74, 2.12, 8.07], [0.13, 13.17, 3.15], [5.56, 9.34, 12.13], [11.27, 9.17, 5.22], [1.86, 5.42, 5.48], [1.61, 7.69, 10.85], [5.48, 10.84, 14.12], [8.22, 11.63, 2.56], [3.13, 11.16, 9.37], [3.67, 8.56, 6.63], [11.09, 8.19, 12.2], [11.2, 6.4, 0.93], [3.65, 9.05, 10.54], [13.27, 7.77, 0.42], [4.96, 0.4, 0.66], [13.32, 10.24, 0.56], [2.86, 0.75, 10.71], [2.0, 12.13, 5.84], [9.39, 8.53, 10.34], [3.83, 4.75, 12.06], [13.87, 6.47, 8.55], [9.9, 1.55, 7.85], [10.94, 13.41, 0.87], [4.92, 3.61, 14.13], [12.79, 4.01, 12.47], [0.22, 12.52, 11.85], [13.2, 1.82, 11.4], [7.35, 9.94, 10.53], [1.75, 0.39, 6.31], [7.86, 13.15, 6.65], [0.77, 8.9, 3.63], [11.73, 12.86, 5.87], [5.92, 7.1, 13.32], [10.41, 6.17, 3.29], [8.04, 1.91, 9.47], [0.99, 6.87, 13.1], [10.2, 4.81, 9.76]], "Sb": [[0.67, 12.23, 9.18], [5.19, 4.87, 4.78], [4.32, 7.74, 2.4], [13.3, 0.4, 1.13], [10.95, 11.0, 13.74], [4.81, 7.4, 8.77], [11.12, 3.8, 0.4], [10.82, 9.94, 8.51], [6.47, 0.8, 2.95], [8.48, 7.08, 6.36], [8.12, 3.2, 2.27], [3.18, 12.34, 13.98], [2.74, 12.98, 3.32], [10.81, 0.53, 11.22], [4.23, 11.18, 6.88], [1.09, 7.91, 6.12], [1.16, 0.83, 12.77], [9.03, 4.36, 4.74], [12.24, 6.03, 10.88], [4.29, 12.71, 11.23], [2.52, 1.68, 4.07], [12.23, 3.33, 4.81], [1.22, 10.37, 13.02], [13.75, 11.05, 6.7], [13.02, 10.78, 3.16], [13.35, 3.11, 2.09]], "Se": [[7.24, 12.44, 0.32], [3.25, 2.18, 1.05], [6.6, 12.72, 4.37], [0.84, 4.45, 13.28], [14.03, 8.8, 9.64], [9.78, 0.73, 13.56], [9.42, 7.36, 13.81], [6.05, 5.58, 11.47], [3.33, 6.97, 13.97], [0.28, 6.95, 2.37], [5.84, 13.91, 8.24], [9.66, 13.69, 2.82], [11.04, 7.59, 7.23], [6.22, 4.87, 1.72], [13.89, 2.3, 9.17], [8.49, 6.47, 9.34], [9.61, 10.73, 6.3], [2.96, 5.04, 3.37], [11.45, 13.87, 8.12], [10.93, 3.78, 7.74], [8.87, 1.1, 5.75], [6.83, 3.49, 8.12], [5.38, 7.75, 5.04], [13.65, 0.39, 5.13], [2.8, 9.81, 2.78], [9.29, 8.23, 3.95], [11.96, 12.15, 11.58], [6.17, 9.49, 1.8], [3.69, 4.8, 6.92], [12.27, 5.94, 4.78], [6.56, 1.9, 13.69], [9.21, 3.2, 11.21], [4.44, 2.5, 10.6], [1.92, 5.74, 9.52], [8.5, 12.02, 10.31], [0.39, 3.67, 6.12], [6.6, 9.35, 8.32], [5.02, 1.93, 4.81]]}}, "density": {"method": "The volume that VASP's r²SCAN+rVV10 gave after the learned potential's quench.", "known_error": "It was about 4% under the measured density in 32 chalcogenide glasses and films.", "g_per_cm3": 5.27}, "thermal_conductivity": {"method": "Calculated by the harmonic theory of Allen and Feldman, in r²SCAN+rVV10 without spin, by our plane-wave PAW DFT code. That relaxed the cell's atoms again at its volume, to 0.003 eV/Å, and found its force constants by perturbation theory, at 300 eV and Γ. They were interpolated to 4×4×4 wavevectors. The long-ranged forces of the Born charges are left out in this cell, where the filled and empty levels at that k-point, which may be a defect's, lie within 0.5 eV, and the levels there are smeared by 0.05 eV. A mode's diffusivity sums its couplings to the others by the heat flux, and we gave that sum's delta function a Gaussian's standard deviation of 0.38 meV, which is four spacings of the lower half of the modes. The modes have Bose–Einstein statistics, and the structure is frozen at every temperature. Anharmonicity, the long free paths of sound waves, any electrons' heat and a film's interfaces are left out.", "known_error": "It usually reads low, and it failed its check on changes. For about 35 chalcogenide glasses and films at room temperature, it gave a median of about 0.75 of the measured value, and 0.6 to 1.15 for eight in ten. Most bulk selenides read about 0.7, as did Ge₂Sb₂Te₅, the best-measured film, while one laboratory's films and two Te-rich glasses mostly read high. It followed the changes among bulk Ge–Ga–Se glasses, but among like tellurides it did worse than assuming none. Other temperatures are unchecked, and many such glasses soften or crystallise below 600 K.", "at_300_k_w_per_m_k": 0.186, "along_x_y_and_z_at_300_k_w_per_m_k": [0.168, 0.197, 0.194], "by_temperature_w_per_m_k": {"100 K": 0.169, "150 K": 0.179, "200 K": 0.183, "250 K": 0.185, "300 K": 0.186, "400 K": 0.187, "500 K": 0.188, "600 K": 0.188}}, "run_times": ["r²SCAN+rVV10 relaxation, perturbation theory and Allen–Feldman sums in our DFT code (103 atoms): 1,040 s on 16 vCPUs (AMD EPYC)."]}